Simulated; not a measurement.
{"formula": "U4Re7Si6", "space_group": "Im-3m", "property": "phonon-limited electrical resistivity", "method": {"name": "An attempt at harmonic phonons and their coupling to the electrons by linear response in r²SCAN, without spin–orbit coupling, and then at the Boltzmann equation, whose result our own script scales to the converged plasma energy", "program": "dft", "known_error": "In our tests it gave 0.35 to 1.6 times the measured resistivities of 37 compounds, and typically 0.85 times, but no crystal in those tests has f electrons among its bands. None of those had U or a heavier element."}, "notes": ["The remaining notes are on the crystal's structure and ground state.", "A partly filled 5f shell has several states in r²SCAN, and a calculation can end in one that is up to 0.1 eV per atom above the lowest, with another gap and another ranking of the magnetic orders. In our tests, r²SCAN's volumes for metals with moments on uranium ran from 4% too small to 7% too large.", "DFT can miss strong correlation in the 5f bands of uranium, so the real states at the Fermi level may be quite different.", "r²SCAN can give a metal moments that are too large, or that the real one lacks, and can choose the wrong order."], "caution": "The crystal's structure or ground state is in some doubt; see the notes after the results.", "structure": {"cell": {"a": 8.224}, "sites": [["U", "8c", 0.25, 0.25, 0.25], ["Re", "2a", 0, 0, 0], ["Re", "12d", 0.25, 0, 0.5], ["Si", "12e", 0.3115, 0, 0]], "relaxed_in": "r²SCAN", "starting_structure": "a measured one from the Crystallography Open Database"}, "values": {"resistivity_300K_microohm_cm": null}, "ground_state": {"method": "r²SCAN", "program": "dft", "energy_above_hull_meV_per_atom": 0, "magnetic_order": "ferromagnetic"}, "notes_on_the_results": {"notes": ["No value is given. The ground state has moments, which a run in PBEsol didn't keep, and this calculation is of the crystal without them.", "Its Fermi surface has features that are too fine for the mesh. There were 3 runs, in which the phonons' mesh, the k-points and the Fermi surface's mesh stood for supercells of the following widths. At 14, 28 and 85 Å, the Fermi surface wasn't well resolved, and λ was 0.34. At 14, 28 and 114 Å, the same happened. At 14, 28 and 157 Å, the same happened. No larger mesh was tried, by our limits on a calculation's memory and time. The run for the linear response has 2.9 times as many states at the Fermi level as the ground state's, so its coupling could be that of another state. Relaxed again, its volume is 0.3% smaller. The run's numbers follow all the same. They may be far off.", "The DFT code relaxed the crystal again in r²SCAN, where its volume is 0.3% smaller. Linear response gave its harmonic phonons and their coupling to the electrons, on a mesh that stands for a supercell 14 Å wide. The electrons' smearing of 0.4 eV, with which the phonons were calculated, can hide a weak charge-density wave. For the sums over the Fermi surface, the phonons and their coupling were interpolated onto a much denser mesh.", "By the Boltzmann equation, phonons give a perfect crystal 85.1 μΩ cm at 300 K.", "Carriers, in r²SCAN: a plasma energy of 2.11 eV, 1.51 states per eV per atom at the Fermi level, and a root mean square speed of 0.14 × 10⁶ m/s. The density of states is averaged over much less than 0.1 eV, and a mean over that range differs from it.", "Scattering: λ = 0.34, and λ_tr = 0.40 with each collision counted by how much it turns the current. Half of λ_tr comes from phonons under 16.3 meV. The lifetime, by Drude's formula, is 12.9 fs.", "In μΩ cm, the resistivity is 1207 λ_tr over the square of the plasma energy in eV, times 0.93 for how fully 300 K excites the phonons, and times 0.85 for the rest: the current favours the states that scatter least, and the bands change within kT of the Fermi level. With only the temperature and the phonons' excitation changed, as in Ziman's formula, it rises by 0.377% per K at 300 K, and falls to 12.7 μΩ cm at 77 K, where that formula errs high. Half of the resistivity at 77 K comes from phonons under 12.7 meV.", "The mean free path, weighted by the current, is 3.45 nm. A square wire 8 nm wide along an edge of the cubic cell would have 117 μΩ cm, if its walls scatter every electron diffusely. Wires in other directions may differ: in our two tests on cubic metals, they gave up to 7% more in NiAl, and about twice as much in ReO₃.", "By Drude's formula, the resistivity is scaled from the plasma energy on the Fermi surface's mesh to the converged one. The mean free path isn't scaled, and its change with the mesh isn't given. With an eighth of the points on the mesh for the Fermi surface, the resistivity comes out within 1%, and the wire's differs by under 1%. The density of states on the mesh for the Fermi surface is 11% below the converged one, so λ is probably about as much too low. The figure that is given for the states at the Fermi level is the converged one, and not the mesh's. These numbers are from the run at 14, 28 and 157 Å.", "The Fermi level lies on a narrow peak, where the density of states is 96% above its mean over about 0.2 eV either way. The smeared phonons don't feel that peak, and scattering would wash it out, so λ may be too high. Spin fluctuations are left out, and if they are strong here they would add to the resistivity. r²SCAN treats the f electrons of U as ordinary band electrons, which is wrong where they are nearly localised. Their repulsion, which is left out, makes them heavier and scatters the carriers, so the real resistivity may be several times higher. Spin–orbit coupling is left out, which may matter with U and Re.", "The remaining notes are on the crystal's structure and ground state.", "The ground state's moments on uranium are the spins alone, without the orbital moments that spin–orbit coupling brings. The real moments on uranium, and their order, may be quite different, and in many such metals they vanish.", "Spin–orbit coupling takes the ground state's density of states at the Fermi level from 0.51 to 0.61 per eV per atom.", "Spin–orbit coupling takes the ground state's largest spin moment from 0.75 to 0.51 μB."]}, "run_times": {"this_property": ["r²SCAN single point, 2 runs (17 atoms): 12 s (32 k-points) and 21 s (7×7×7 k-mesh) on 4 vCPUs (AMD EPYC).", "r²SCAN relaxation (17 atoms, 6×6×6 k-mesh, 5 steps): 22 s on 16 vCPUs (AMD EPYC).", "r²SCAN DFPT electron–phonon coupling with its ground state, Boltzmann resistivity and Eliashberg equations, 3 runs (17 atoms, 4×4×4 k-mesh, 2×2×2 q-mesh): from 36 min (16×16×16 fine k- and q-mesh) to 40 min (22×22×22 fine k- and q-mesh) on 60 vCPUs (Intel Xeon), summing to 1.9 h.", "Together these used 114 vCPU-hours."]}}